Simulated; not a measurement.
{"film": "Rh", "face": "Rh(211)", "precursor": "RhCp(CO)2", "co_reactants": ["O3"], "abbreviations": {"CpH": "cyclopentadiene, C5H6", "Cp": "cyclopentadienyl, C5H5"}, "about": "A calculated cycle of thermal atomic layer deposition (ALD), in growth on one face of the film itself, so it says nothing of nucleation on another material. Its values are calculated, and use a measurement only where they say so. The precursor and the process may never have been tried, and volatility wasn't calculated. * marks an adsorbed species, (g) a gas and (s) a solid. Formulas show which atoms are joined, and no multiple bonds.", "caveat": "In rev-vdW-DF2's tests of this slab with Cl, CO and an adatom, a finer k-mesh than the energies' moved an energy of adsorption by up to 0.02 eV (1.3%), a wider cell (where the site was the same) by 0.006 eV (0.4%), and more held layers by 0.03 eV (1.7%), where the percentages are of those energies' mean size. The clean slab has no moment in rev-vdW-DF2, but r²SCAN+rVV10 has a magnetic state that is 2 meV an atom lower, which isn't used.", "series": ["Thermal ALD on Rh(211) with O3, in which the metal's precursor changes", "Thermal ALD on Rh(211) from RhCp(CO)2, in which the co-reactant changes", "Thermal ALD from RhCp(CO)2 and O3, in which the film or its face changes"], "conditions": "RhCp(CO)2 at 10 Pa for 2 s, then O3 at 100 Pa for 10 s, each followed by 5 s in vacuum.", "method": {"slab": "The slab was cut from the crystal at rev-vdW-DF2's lattice (a = 3.811 Å), and is 8.4 Å thick, with its lowest 50% of atoms held. It has (111) terraces three atoms wide, between (100) steps.", "dft": "Plane-wave PAW DFT in our DFT code. Each adsorbed fragment and each step was calculated alone on a slab about 11 to 14 Å wide. Learned potentials proposed poses and paths, and rev-vdW-DF2 gave the structures and the adsorbates' harmonic vibrations. r²SCAN+rVV10, optB88-vdW and RPBE are single points on those. optB88-vdW is close kin to rev-vdW-DF2, so their agreement shows little. RPBE has no dispersion, and can leave a molecule unbound on those structures, which acts as a false barrier to its landing, so its kinetics means little for bulky precursors.", "network": "The steps were listed by rule: the loss of each ligand, the scissions of small fragments, chosen transfers of H and of ligands, and the ways to volatile products. A step outside that list may be faster. A metal complex or silane that any of our cycles doses is taken only in the pose in which it lands, even where a step makes it on the face. Some have a form that is lower by 0.2 to about 2 eV, so such a step can be far too slow. A larger ligand breaks down only by the one or two routes that a rough search with the learned potential PET-MAD found easiest, and takes H in one order. That choice matters: for one Ru precursor, adding other cycles' carbon fragments cut the growth 7 to 600 times, and the precursor's own deposition thousands of times.", "rates": "Harmonic transition-state theory, on the adsorbates' own modes less a saddle's lowest, with those under 50 cm⁻¹ raised to that, and ideal gases with their full entropy. There's no tunnelling, and equivalent paths count once. Diffusion and a molecule's landing in its adsorbed state are assumed to have no barrier. An atom joins or leaves a solid, with no barrier, as a bare adatom. On a flat face a lone one usually lies well above the solid, so the last ligand may leave more easily at a real step or island. A metal atom can also do so with one of the face's O, as at a kink, and in a further run with one halogen. Either can give etching, which may or may not be real. Where DFT's layers of a compound film's own elements, or of Al or Zn, gather into islands, atoms also pass straight between those and the solids, which can speed etching as well as growth, though a step's values are a lone adatom's. Other atoms first have to leave theirs.", "simulation": "Our own mean-field rate equations, with 15 sites a nm² and nothing fitted to measurements, ran from the clean face for up to 100 cycles. Residues can go on building up for thousands, so even a growth that isn't marked as still changing may later fall, or stop. By-products never return, one with a metal, Si or B but no C or H leaves no faster than its vapour pressure in that functional allows (where it isn't also a reactant, and the calculated solids and 100 Pa of O2 can make it up; RPBE's is often many powers of ten above the others', and can give false etching), and the face keeps its structure. In a cycle, residues stay on top and block the face, and a solid that their chemical potentials favour is only noted. The precursor was also run by itself, on the steps that all its cycles on this face share, and once more with its metal's carbides, nitrides, oxides and phosphides free to grow and one atomic layer of the film within reach. Any carbon of its own can also become graphite, with no barrier, in a third such run, and in no other. In those three its own O, and its N except on a nitride, are crowded as its other fragments are. No other solid has a surface of its own, so the model can miss the growth of an oxide that ends a real window. The cycles ended sooner only where they repeated exactly, or were very slow to integrate. Any others are marked as still changing if their deposit varied by over 5% plus 0.005 atoms a nm² in the last 30, unless they swing. A swing's mean can depend on the time steps. Bare foreign adatoms that are under 1e-20 a site name no solid, unless the face also holds islands of them, or bare carbon chains.", "crowding": "A fragment's binding weakens as in DFT's layers of it, or of one with the same two or more atoms other than H, and steeply beyond the densest, which a small cell can make too sharp for a large ligand. Any other, and NH3, is raised by the layer's spreading pressure times its van der Waals footprint, and if it's volatile by at most its binding. Any attraction in DFT's layers is left out, unless single atoms gather into islands. A gas with a calculated vapour pressure counts as volatile above 1e-4 Pa, a sharp switch that can itself start or stop the growth. Only this cycle's own layers lend their curves, so another cycle on this face may crowd the same fragment differently. A molecule that may lie on top of the layer takes almost no room, so one that evaporates slowly can pile up past a layer. A metal complex's saddle is raised as its reactants are, and any other by the mean of its two sides. There are no hydrogen bonds between unlike species, so NH3 and H2O are hindered too much. In 5678 of our rev-vdW-DF2 calculations of a fragment or a saddle in a layer of another, made after this rule was chosen, the mean rise was 0.52 eV, and 0.80 eV by this rule, whose mean error was 0.50 eV (77% of the rises' mean size). 40% of those layers were of O, CO, Cl or F, and 75% on pure metals. A full layer can jam, since a step's products need their whole size in it, which can give a false lack of growth. Growth can be very sensitive to those sizes: making one residue 7% smaller cut one cycle's a hundredfold, and giving fragments that differ only in H their own sizes, in place of one, moved some onsets by over 200 K, in several functionals alike. The model also assumes that H crowds only H, that bare metal atoms crowd only each other, that a co-reactant's own O, N, halogen, Si, B, Al or Zn species crowd only each other (but for O beside a halide or oxide precursor), and that all the rest crowd each other. In DFT's layers those groups do crowd each other. The assumption stands in for a real layer's defects and for reactions on top of it, so the groups' amounts can add up to more than a real face holds. One further run has a single group. Where a layer was calculated in two cells, and its lone fragment binds more strongly in the wider one than in the narrower, that gain is left out, as is any smaller repulsion."}, "checks_against_measurements": ["This model missed our pass mark against published processes (70% of each outcome right, and temperatures within 50 K, better than guessing their median and 75% in order). So did an earlier version, whose cases guided its changes. It ran at its own doses, on flat faces, and is fitted to no case, but wasn't built blind to any. Growth counted, self-limited or not, at any temperature that the paper tried, unless one foreign solid stayed favoured. The figures are rev-vdW-DF2's. Its new cases are too few for a pass. Of 6 processes that grew the metal, it grew it in 3, but all of those are just old cases with one more dose. In 6 that grew an oxide or a nitride, it grew no metal, but nothing else either. For 7 precursors, its temperatures of decomposition were a mean 219 K from the published ones (42% of the absolute temperature; +162 K with its sign), or 120 K (23%; +40 K) if their carbon can become graphite, against 85 K for guessing their median. Many of the published ones are only upper bounds, and one is disputed. On the old cases, which are no test of the changes, it grew the metal in 19 of the 24 that did (RPBE in 4, and rev-vdW-DF2 in 2 if every adsorbate crowds every other), and wrongly in 3 of the 11 that didn't. It was off by 78 K (16%; +58 K) in 18 lowest reported temperatures of growth, against 47 K for guessing, and by 267 K (50%; +255 K) in 8 of decomposition, or 126 K (24%; +37 K) with graphite, against 86 K. Temperatures outside 50 to 650 °C count as those ends, and without graphite 9 of the 15 precursors didn't decompose below 650 °C. Most of the processes that grew the metal burn the ligands of Ru, Rh or Ir, and none confirms the model's growth from a chloride, or of a silicide or an aluminide.", "Against the tabulated enthalpies of 26 whole reactions of 12 precursors (halides, carbonyls and RuO₄), for each molecule of precursor, the mean absolute error was 1.57 eV (47% of the mean size) in rev-vdW-DF2, 1.59 (47%) in r²SCAN+rVV10, 1.94 (57%) in optB88-vdW and 1.76 (52%) in RPBE. Every one was too far uphill in every method, so the methods' spread doesn't show this error. VASP repeated three of them in all but RPBE, and was a further 0.05 to 0.36 eV uphill (2% to 13% of the error). In rev-vdW-DF2, 93 differences between them of over 0.3 eV (5.1 on average) were 15% off, and 95% had the right sign. So rev-vdW-DF2 missed our pass mark (0.5 eV and 15%). For 3 that burn two precursors' ligands, the mean absolute error was 5.53 eV (8.9% of the mean size) in rev-vdW-DF2, 4.46 (7.1%) in r²SCAN+rVV10, 5.67 (9.1%) in optB88-vdW and 4.88 (7.8%) in RPBE. So rev-vdW-DF2 missed our pass mark (the same).", "Against 15 barriers of small molecules on Ru, Rh, Ir and NiAl, derived from measurements (three are those of functionals that match molecular beams, one of them RPBE), the mean absolute error was 0.41 eV (46% of the mean size) in rev-vdW-DF2, 0.50 (55%) in r²SCAN+rVV10, 0.35 (39%) in optB88-vdW and 0.16 (18%) in RPBE. On average rev-vdW-DF2 put the 7 from the gas 0.56 eV (77%) too low, the 5 splittings on the surface 0.29 eV (31%) too low and the 3 recombinations 0.28 eV (22%) too high. In rev-vdW-DF2, 29 differences between them of over 0.2 eV (0.87 on average) were 58% off, and 86% had the right sign. So rev-vdW-DF2 missed our pass mark (0.2 eV and 25%, with differences under 50% off and 85% right in sign). RPBE met it. Trends between faces are barely tested. No measured case had a halogen, a precursor or a large ligand, or was on Mo or a silicide.", "Against 9 binding energies of H, O and small molecules on Ru, Rh and Ir, derived from measurements, the mean absolute error was 0.33 eV (29% of the mean size) in rev-vdW-DF2, 0.49 (43%) in r²SCAN+rVV10, 0.33 (29%) in optB88-vdW and 0.29 (25%) in RPBE. In rev-vdW-DF2, all of them were too strong. RPBE's error is mostly that of NH₃ and two alkanes, which it binds too weakly or not at all. In rev-vdW-DF2, 7 differences between them of over 0.2 eV (0.61 on average) were 25% off, and 100% had the right sign. So rev-vdW-DF2 missed our pass mark (0.2 eV and 25%, with differences under 50% off and 85% right in sign). Trends between faces are barely tested. No measured case had a halogen, a precursor or a large ligand, or was on Mo or a compound."], "this_network": {"fragments": 73, "steps": {"with a saddle": 129, "with no saddle on their lowest proposed path": 3, "with an estimated top": 1}, "layers": 12}, "how_steps_are_given": "Each functional's list is the reaction energy and the barrier (electronic, in eV), and log10 of the rate constant per second at 200, 300 and 400 °C. All are for the bare face, and count from reactants that lie apart, so crowding changes them. A rate is the constant times each reactant's coverage, and a landing's is for one site at its dose's pressure. The bonds and the prefactor are rev-vdW-DF2's, and the prefactor goes with the electronic barrier at 300 °C. The lists of fastest steps rank only scissions, chosen transfers and desorption, and not additions or most other reverse steps, which may be faster.", "cycle": {"simulation": "rev-vdW-DF2's at 300 °C", "outcome": "self-limited growth", "its last cycle's balance for each Rh atom, to two figures, without traces but with side reactions, which an endless supply of gas can make huge": "RhCp(CO)2(g) + 21000 O3(g) → Rh(s) + 5.3 CO2(g) + 1.7 CO(g) + 0.099 H2(g) + 31000 O2(g) + 2.4 H2O(g)", "route": "One closed route along that cycle's net flows, for one unit of Rh. Others run beside it, so its net reaction needn't be the balance.", "net": {"reaction": "RhCp(CO)2(g) + 29/2 O3(g) → Rh(s) + 7 CO2(g) + 29/2 O2(g) + 5/2 H2O(g)", "electronic energy, and free energy at 200, 300 and 400 °C with each gas at 1 bar, in eV": {"rev-vdW-DF2": [-50.47, -55.78, -56.95, -58.09], "r²SCAN+rVV10": [-57.36, -62.66, -63.84, -64.98], "optB88-vdW": [-51.23, -56.53, -57.71, -58.85], "RPBE": [-52.15, -57.46, -58.63, -59.77]}, "agreement": "The functionals agree on the sign at 300 °C, where they differ by up to 6.89 eV, or 12% of its mean size.", "by_other_methods": {"about": "Enthalpy at 298 K, partly from measurement. The gases and the solid's free atoms are in each method, in Gaussians, with rev-vdW-DF2's vibrations. The atoms condense by their elements' measured enthalpies of sublimation (CRC Handbook, 2000), and a compound forms from its elements in rev-vdW-DF2. It has no spin–orbit coupling, whose lowering of a heavy atom would put deposition further downhill. No rate or simulation uses it. Against the tabulated enthalpies of 12 reductions of gaseous halides and oxides by H₂, the mean absolute error was 0.46 eV (20% of the mean size) in ωB97M-V, 0.55 (23%) in ωB97M(2) and 0.35 (15%) in CCSD(T). So ωB97M-V missed our pass mark (0.5 eV and 15%). On the 26 reactions by which the slabs' methods were checked, the mean absolute error was 0.72 eV (21% of the mean size) in ωB97M-V, 0.85 (25%) in ωB97M(2) and 0.32 (9.4%) in CCSD(T). On the 3 that burn ligands, the mean absolute error was 1.68 eV (2.7% of the mean size) in ωB97M-V, 1.68 (2.7%) in ωB97M(2) and 0.32 (2.1%) in CCSD(T) (on the 1 that gave a value). No scored case had Rh or Ir.", "enthalpy_at_25_°C_eV": {"CCSD(T)": -55.58, "ωB97M-V": -60.4, "ωB97M(2)": -59.26}}}, "doses": [{"dose": "RhCp(CO)2", "sum": "RhCp(CO)2(g) + 11/2 O* → Rh(s) + CCHCHC* + 3 CO2(g) + 3/2 H2O(g)", "steps": [{"step": "RhCp(CO)2(g) → RhCp(CO)2*", "rev-vdW-DF2": [-4.8, 0.0, 3.7, 3.7, 3.7], "r²SCAN+rVV10": [-5.38, 0.0, 3.7, 3.7, 3.7], "optB88-vdW": [-4.64, 0.0, 3.7, 3.7, 3.7], "RPBE": [-2.58, 0.0, 3.7, 3.7, 3.7]}, {"step": "RhCp(CO)2* → RhCp(CO)* + CO*", "rev-vdW-DF2": [-0.29, 0.18, 11.1, 11.4, 11.7], "r²SCAN+rVV10": [-0.33, 0.18, 11.1, 11.4, 11.7], "optB88-vdW": [-0.32, 0.16, 11.3, 11.6, 11.8], "RPBE": [-0.39, 0.13, 11.6, 11.9, 12.1], "bonds_at_the_saddle": "Rh–C 2.52 Å", "log10_prefactor": 13.0}, {"step": "RhCp(CO)* → Rh(Cp)* + CO*", "rev-vdW-DF2": [-0.15, 0.36, 9.3, 9.9, 10.4], "r²SCAN+rVV10": [-0.14, 0.35, 9.4, 10.1, 10.5], "optB88-vdW": [-0.15, 0.37, 9.3, 9.9, 10.4], "RPBE": [-0.25, 0.34, 9.6, 10.2, 10.6], "bonds_at_the_saddle": "Rh–C 2.70 Å", "log10_prefactor": 13.1}, {"step": "Rh(Cp)* → Rh* + (Cp)*", "rev-vdW-DF2": [0.12, 0.44, 8.0, 8.8, 9.4], "r²SCAN+rVV10": [0.14, 0.46, 7.9, 8.7, 9.3], "optB88-vdW": [0.11, 0.43, 8.1, 8.9, 9.5], "RPBE": [0.16, 0.58, 6.6, 7.6, 8.4], "bonds_at_the_saddle": "Rh–C 2.90 Å", "log10_prefactor": 12.7}, {"step": "(Cp)* → cyclo[CCHCHCHCH]* + H*", "rev-vdW-DF2": [0.12, 0.76, 6.8, 8.0, 8.8], "r²SCAN+rVV10": [-0.07, 0.64, 8.1, 9.1, 9.7], "optB88-vdW": [0.25, 0.91, 5.2, 6.7, 7.7], "RPBE": [0.53, 1.18, 2.4, 4.4, 5.7], "bonds_at_the_saddle": "C–H 1.58 Å", "log10_prefactor": 14.7}, {"step": "cyclo[CCHCHCHCH]* → cyclo[CCCHCHCH]* + H*", "rev-vdW-DF2": [0.24, 0.83, 5.5, 6.8, 7.7], "r²SCAN+rVV10": [0.27, 0.91, 4.6, 6.1, 7.1], "optB88-vdW": [0.27, 0.9, 4.8, 6.2, 7.3], "RPBE": [0.31, 0.83, 5.5, 6.8, 7.8], "bonds_at_the_saddle": "C–H 1.57 Å", "log10_prefactor": 14.1}, {"step": "cyclo[CCCHCHCH]* → CCHCHCHC*", "rev-vdW-DF2": [-1.0, 0.44, 9.0, 9.8, 10.3], "r²SCAN+rVV10": [-1.07, 0.44, 9.1, 9.8, 10.4], "optB88-vdW": [-1.0, 0.48, 8.6, 9.4, 10.0], "RPBE": [-1.07, 0.36, 9.9, 10.5, 10.9], "bonds_at_the_saddle": "C–C 1.85 Å", "log10_prefactor": 13.7}, {"step": "CCHCHCHC* → CCHCHCC* + H*", "rev-vdW-DF2": [0.41, 1.03, 3.8, 5.5, 6.7], "r²SCAN+rVV10": [0.3, 0.99, 4.3, 5.9, 7.0], "optB88-vdW": [0.52, 1.15, 2.6, 4.5, 5.9], "RPBE": [0.51, 1.13, 2.8, 4.7, 6.0], "bonds_at_the_saddle": "C–H 1.72 Å", "log10_prefactor": 14.6}, {"step": "CCHCHCC* → CCHCHC* + C*", "rev-vdW-DF2": [-0.3, 1.31, -0.2, 2.2, 3.9], "r²SCAN+rVV10": [-0.46, 1.33, -0.4, 2.0, 3.7], "optB88-vdW": [-0.18, 1.4, -1.1, 1.4, 3.2], "RPBE": [-0.21, 1.4, -1.1, 1.4, 3.2], "bonds_at_the_saddle": "C–C 2.03 Å", "log10_prefactor": 13.7}, {"step": "Rh* → Rh(s)", "reaction_energy_eV": {"rev-vdW-DF2": -0.4, "r²SCAN+rVV10": -0.39, "optB88-vdW": -0.38, "RPBE": -0.34}}, {"step": "C* + O* → CO*", "rev-vdW-DF2": [-0.45, 1.25, -0.7, 1.6, 3.3], "r²SCAN+rVV10": [-0.34, 1.33, -1.5, 1.0, 2.7], "optB88-vdW": [-0.59, 1.19, 0.0, 2.2, 3.7], "RPBE": [-0.75, 1.32, -1.4, 1.0, 2.8], "bonds_at_the_saddle": "C–O 2.04 Å", "log10_prefactor": 12.7}, {"step": "CO* + O* → CO2*", "times": "3", "rev-vdW-DF2": [0.62, 1.23, -1.0, 1.3, 2.9], "r²SCAN+rVV10": [0.47, 1.14, -0.1, 2.0, 3.5], "optB88-vdW": [0.7, 1.29, -1.7, 0.7, 2.4], "RPBE": [1.05, 1.63, -5.2, -2.2, -0.1], "bonds_at_the_saddle": "C–O 1.89 Å", "log10_prefactor": 12.1}, {"step": "CO2* → CO2(g)", "times": "3", "rev-vdW-DF2": [0.69, 0.69, 9.2, 10.5, 11.4], "r²SCAN+rVV10": [1.05, 1.05, 5.5, 7.4, 8.7], "optB88-vdW": [0.61, 0.61, 10.0, 11.2, 11.9], "RPBE": [-0.37, 0.0, 13.0, 13.1, 13.1], "log10_prefactor": 16.6}, {"step": "H* + O* → OH*", "times": "3", "rev-vdW-DF2": [-0.11, 0.82, 5.0, 6.4, 7.4], "r²SCAN+rVV10": [-0.13, 0.86, 4.5, 6.1, 7.1], "optB88-vdW": [-0.13, 0.88, 4.3, 5.9, 7.0], "RPBE": [-0.14, 0.95, 3.6, 5.3, 6.5], "bonds_at_the_saddle": "O–H 1.46 Å", "log10_prefactor": 13.6}, {"step": "2 OH* → H2O* + O*", "times": "3/2", "rev-vdW-DF2": [0.6, 0.68, 6.3, 7.4, 8.1], "r²SCAN+rVV10": [0.72, 0.75, 5.6, 6.7, 7.6], "optB88-vdW": [0.62, 0.68, 6.3, 7.3, 8.1], "RPBE": [0.54, 0.8, 5.0, 6.3, 7.2], "bonds_at_the_saddle": "O–H 1.30 Å, H–O 1.16 Å", "log10_prefactor": 13.3}, {"step": "H2O* → H2O(g)", "times": "3/2", "rev-vdW-DF2": [0.65, 0.65, 8.3, 9.4, 10.0], "r²SCAN+rVV10": [0.8, 0.8, 6.8, 8.1, 8.9], "optB88-vdW": [0.65, 0.65, 8.3, 9.3, 10.0], "RPBE": [0.23, 0.23, 12.8, 13.0, 13.1], "log10_prefactor": 15.1}]}, {"dose": "O3", "sum": "CCHCHC* + 29/2 O3(g) → 4 CO2(g) + 29/2 O2(g) + H2O(g) + 11/2 O*", "steps": [{"step": "O3(g) → O3*", "times": "29/2", "rev-vdW-DF2": [-3.05, 0.0, 5.1, 5.0, 5.0], "r²SCAN+rVV10": [-3.37, 0.0, 5.1, 5.0, 5.0], "optB88-vdW": [-3.12, 0.0, 5.1, 5.0, 5.0], "RPBE": [-2.37, 0.0, 5.1, 5.0, 5.0]}, {"step": "O3* → O2* + O*, with no saddle by assumption", "times": "29/2", "note": "Many starts of O3* fell apart as they relaxed on the learned potential PET-MAD, so the simulation lets it split and rejoin with no saddle, beside any path that has one. DFT didn't test that.", "reaction_energy_eV": {"rev-vdW-DF2": -2.81, "r²SCAN+rVV10": -2.96, "optB88-vdW": -2.83, "RPBE": -2.73}}, {"step": "O2* → O2(g)", "times": "29/2", "rev-vdW-DF2": [2.22, 2.22, -6.6, -2.6, 0.2], "r²SCAN+rVV10": [2.15, 2.15, -5.9, -2.0, 0.7], "optB88-vdW": [2.24, 2.24, -6.9, -2.8, 0.0], "RPBE": [1.64, 1.64, -0.4, 2.5, 4.5], "log10_prefactor": 16.9}, {"step": "CCHCHC* + O* → CCHCHCO*", "rev-vdW-DF2": [0.19, 1.17, 0.2, 2.3, 3.9], "r²SCAN+rVV10": [0.28, 1.21, -0.2, 2.1, 3.6], "optB88-vdW": [0.14, 1.19, 0.0, 2.2, 3.8], "RPBE": [0.21, 1.35, -1.7, 0.8, 2.6], "bonds_at_the_saddle": "C–O 1.86 Å", "log10_prefactor": 12.7}, {"step": "CCHCHCO* → CHCHC* + CO*", "rev-vdW-DF2": [-1.01, 0.23, 11.3, 11.8, 12.1], "r²SCAN+rVV10": [-1.1, 0.21, 11.5, 11.9, 12.2], "optB88-vdW": [-1.05, 0.22, 11.4, 11.8, 12.2], "RPBE": [-1.38, 0.0, 13.0, 13.1, 13.1], "bonds_at_the_saddle": "C–C 1.77 Å", "log10_prefactor": 13.8}, {"step": "CHCHC* + O* → CHCHCO*", "rev-vdW-DF2": [0.47, 1.35, -1.5, 0.9, 2.7], "r²SCAN+rVV10": [0.49, 1.38, -1.9, 0.7, 2.5], "optB88-vdW": [0.41, 1.37, -1.8, 0.7, 2.5], "RPBE": [0.44, 1.55, -3.6, -0.8, 1.2], "bonds_at_the_saddle": "C–O 1.95 Å", "log10_prefactor": 12.8}, {"step": "CHCHCO* → C2H2* + CO*", "rev-vdW-DF2": [-1.02, 0.44, 9.1, 9.8, 10.4], "r²SCAN+rVV10": [-1.07, 0.43, 9.2, 9.9, 10.5], "optB88-vdW": [-0.97, 0.51, 8.3, 9.2, 9.9], "RPBE": [-1.09, 0.49, 8.6, 9.4, 10.0], "bonds_at_the_saddle": "C–C 1.77 Å", "log10_prefactor": 13.7}, {"step": "C2H2* → CHC* + H*", "rev-vdW-DF2": [-0.43, 0.21, 12.4, 12.6, 12.7], "r²SCAN+rVV10": [-0.5, 0.18, 12.7, 12.8, 12.9], "optB88-vdW": [-0.37, 0.28, 11.5, 11.9, 12.1], "RPBE": [-0.44, 0.2, 12.4, 12.6, 12.7], "bonds_at_the_saddle": "C–H 1.55 Å", "log10_prefactor": 14.4}, {"step": "CHC* → C2* + H*", "rev-vdW-DF2": [0.39, 1.05, 3.4, 5.1, 6.4], "r²SCAN+rVV10": [0.32, 1.05, 3.4, 5.2, 6.4], "optB88-vdW": [0.44, 1.11, 2.7, 4.6, 5.9], "RPBE": [0.48, 1.13, 2.5, 4.5, 5.8], "bonds_at_the_saddle": "C–H 1.56 Å", "log10_prefactor": 14.4}, {"step": "C2* + O* → CCO*", "rev-vdW-DF2": [-0.06, 1.77, -6.2, -2.9, -0.6], "r²SCAN+rVV10": [0.02, 1.87, -7.2, -3.8, -1.3], "optB88-vdW": [-0.08, 1.73, -5.8, -2.6, -0.3], "RPBE": [-0.25, 1.9, -7.6, -4.1, -1.6], "bonds_at_the_saddle": "C–O 2.06 Å", "log10_prefactor": 12.7}, {"step": "CCO* → CO* + C*", "rev-vdW-DF2": [-0.96, 0.45, 8.7, 9.5, 10.1], "r²SCAN+rVV10": [-1.08, 0.47, 8.5, 9.4, 10.0], "optB88-vdW": [-0.93, 0.45, 8.7, 9.5, 10.1], "RPBE": [-1.0, 0.44, 8.8, 9.6, 10.2], "bonds_at_the_saddle": "C–C 1.90 Å", "log10_prefactor": 13.5}, {"step": "C* + O* → CO*", "values": "as above"}, {"step": "CO* + O* → CO2*", "times": "4", "values": "as above"}, {"step": "CO2* → CO2(g)", "times": "4", "values": "as above"}, {"step": "H* + O* → OH*", "times": "2", "values": "as above"}, {"step": "2 OH* → H2O* + O*", "values": "as above"}, {"step": "H2O* → H2O(g)", "values": "as above"}]}]}, "competing_reactions": {"fastest_steps_of_each_reactant_and_ligand": {"RhCp(CO)2*": [{"step": "RhCp(CO)2* → RhCp(CO)* + CO*", "values": "as above"}, {"step": "RhCp(CO)2* → Rh(CO)2* + (Cp)*", "note": "Its lowest proposed path had no saddle. Any further barrier is the height of a pose on that path over the lowest one.", "rev-vdW-DF2": [-0.16, 0.31, 10.7, 11.4, 11.9], "r²SCAN+rVV10": [-0.19, 0.36, 10.1, 10.9, 11.5], "optB88-vdW": [-0.18, 0.23, 11.6, 12.1, 12.5], "RPBE": [-0.25, 0.14, 12.5, 12.8, 13.1], "log10_prefactor": 14.1}, {"step": "RhCp(CO)2* → Rh(cyclo[CCHCHCHCH])(CO)2* + H*", "rev-vdW-DF2": [0.12, 0.51, 8.5, 9.3, 9.9], "r²SCAN+rVV10": [0.08, 0.52, 8.4, 9.2, 9.8], "optB88-vdW": [0.16, 0.56, 8.0, 8.9, 9.5], "RPBE": [0.3, 0.59, 7.6, 8.6, 9.3], "bonds_at_the_saddle": "C–H 1.79 Å", "log10_prefactor": 13.8}, {"step": "RhCp(CO)2* → RhCp(CO)2(g)", "rev-vdW-DF2": [4.8, 4.8, -32.6, -23.7, -17.5], "r²SCAN+rVV10": [5.38, 5.38, -38.8, -28.8, -21.8], "optB88-vdW": [4.64, 4.64, -31.0, -22.3, -16.3], "RPBE": [2.58, 2.58, -9.0, -4.2, -0.8], "log10_prefactor": 18.5}], "O3*": [{"step": "O3* → O2* + O*", "note": "Its lowest proposed path had no saddle. Any further barrier is the height of a pose on that path over the lowest one.", "rev-vdW-DF2": [-2.81, 0.03, 11.3, 11.3, 11.4], "r²SCAN+rVV10": [-2.96, 0.0, 13.0, 13.1, 12.9], "optB88-vdW": [-2.83, 0.03, 11.2, 11.3, 11.3], "RPBE": [-2.73, 0.51, 6.2, 7.2, 7.8], "log10_prefactor": 11.6}, {"step": "O3* → O3(g)", "rev-vdW-DF2": [3.05, 3.05, -16.2, -10.7, -6.8], "r²SCAN+rVV10": [3.37, 3.37, -19.6, -13.5, -9.2], "optB88-vdW": [3.12, 3.12, -17.0, -11.4, -7.4], "RPBE": [2.37, 2.37, -9.0, -4.7, -1.8], "log10_prefactor": 16.1}], "(Cp)*": [{"step": "(Cp)* → cyclo[CCHCHCHCH]* + H*", "values": "as above"}, {"step": "(Cp)* + O* → cyclo[CCHCHCHCH]* + OH*", "rev-vdW-DF2": [0.01, 1.24, 1.2, 3.2, 4.7], "r²SCAN+rVV10": [-0.21, 1.21, 1.5, 3.5, 4.9], "optB88-vdW": [0.12, 1.33, 0.2, 2.4, 4.0], "RPBE": [0.39, 1.58, -2.4, 0.2, 2.1], "bonds_at_the_saddle": "C–H 1.45 Å, H–O 1.18 Å", "log10_prefactor": 14.1}], "CO*": [{"step": "CO* → C* + O*", "rev-vdW-DF2": [0.45, 1.7, -5.8, -2.8, -0.6], "r²SCAN+rVV10": [0.34, 1.67, -5.5, -2.5, -0.4], "optB88-vdW": [0.59, 1.78, -6.7, -3.5, -1.2], "RPBE": [0.75, 2.07, -9.8, -6.0, -3.4], "bonds_at_the_saddle": "C–O 2.04 Å", "log10_prefactor": 12.2}, {"step": "CO* → CO(g)", "rev-vdW-DF2": [2.17, 2.17, -6.7, -2.8, -0.1], "r²SCAN+rVV10": [2.37, 2.37, -8.8, -4.5, -1.6], "optB88-vdW": [2.11, 2.11, -6.1, -2.3, 0.3], "RPBE": [1.76, 1.76, -2.3, 0.9, 3.0], "log10_prefactor": 16.3}]}, "the_precursor_alone": {"about": "One dose and purge of the precursor on the clean face at 400 °C, in rev-vdW-DF2's simulation.", "gases_given_off_less_taken_up_per_nm2": {"CO(g)": 7.3, "H2(g)": 4.8, "RhCp(CO)2(g)": -3.6, "C2H2(g)": 0.66}, "left_on_each_nm2": {"CHCHC*": 2.9, "C2*": 2.5, "C*": 0.71, "CCHCHCHC*": 0.48}, "one_of_its_routes": "RhCp(CO)2(g) → Rh(s) + CHCHC* + 2 CO(g) + 3/2 H2(g) + C2*", "steps": [{"step": "RhCp(CO)2(g) → RhCp(CO)2*", "values": "as above"}, {"step": "RhCp(CO)2* → RhCp(CO)* + CO*", "values": "as above"}, {"step": "RhCp(CO)* → Rh(Cp)* + CO*", "values": "as above"}, {"step": "Rh(Cp)* → Rh* + (Cp)*", "values": "as above"}, {"step": "(Cp)* → cyclo[CCHCHCHCH]* + H*", "values": "as above"}, {"step": "cyclo[CCHCHCHCH]* → cyclo[CCCHCHCH]* + H*", "values": "as above"}, {"step": "cyclo[CCCHCHCH]* → CCHCHCHC*", "values": "as above"}, {"step": "CCHCHCHC* → CHCHC* + CHC*", "rev-vdW-DF2": [-0.08, 1.17, 1.4, 3.5, 5.0], "r²SCAN+rVV10": [-0.24, 1.15, 1.6, 3.7, 5.1], "optB88-vdW": [-0.01, 1.24, 0.7, 2.9, 4.4], "RPBE": [-0.09, 1.22, 0.9, 3.0, 4.6], "bonds_at_the_saddle": "C–C 2.01 Å", "log10_prefactor": 13.8}, {"step": "CHC* → C2* + H*", "values": "as above"}, {"step": "CO* → CO(g)", "times": "2", "values": "as above"}, {"step": "2 H* → H2*, with no saddle by assumption", "times": "3/2", "note": "Many starts of H2* fell apart as they relaxed on the learned potential PET-MAD, so the simulation lets it split and rejoin with no saddle, beside any path that has one. DFT didn't test that.", "reaction_energy_eV": {"rev-vdW-DF2": 0.54, "r²SCAN+rVV10": 0.6, "optB88-vdW": 0.52, "RPBE": 0.48}}, {"step": "H2* → H2(g)", "times": "3/2", "rev-vdW-DF2": [0.59, 0.59, 8.3, 9.3, 10.0], "r²SCAN+rVV10": [0.75, 0.75, 6.5, 7.8, 8.7], "optB88-vdW": [0.52, 0.52, 9.0, 9.8, 10.4], "RPBE": [0.38, 0.38, 10.5, 11.1, 11.5], "log10_prefactor": 14.4}, {"step": "Rh* → Rh(s)", "values": "as above"}]}, "by_thermodynamics": {"about": "Each reactant's most favourable overall reaction by itself or with the film, whatever its rate, among the calculated solids and this network's gases, by rev-vdW-DF2's free energy at 300 °C.", "RhCp(CO)2": {"reaction": "RhCp(CO)2(g) → Rh(s) + 19/4 C(s) + CO2(g) + 5/4 CH4(g)", "electronic energy, and free energy at 200, 300 and 400 °C with each gas at 1 bar, in eV": {"rev-vdW-DF2": [-3.49, -3.92, -4.01, -4.08], "r²SCAN+rVV10": [-3.61, -4.04, -4.12, -4.2], "optB88-vdW": [-3.52, -3.95, -4.04, -4.11], "RPBE": [-2.49, -2.91, -3.0, -3.07]}, "agreement": "The functionals agree on the sign at 300 °C, where they differ by up to 1.12 eV, or 30% of its mean size."}, "O3": {"reaction": "3/2 Rh(s) + O3(g) → 3/2 RhO2(s)", "electronic energy, and free energy at 200, 300 and 400 °C with each gas at 1 bar, in eV": {"rev-vdW-DF2": [-5.55, -4.43, -4.21, -3.99], "r²SCAN+rVV10": [-6.35, -5.22, -5.01, -4.79], "optB88-vdW": [-5.94, -4.82, -4.6, -4.38], "RPBE": [-4.22, -3.1, -2.88, -2.67]}, "agreement": "The functionals agree on the sign at 300 °C, where they differ by up to 2.13 eV, or 51% of its mean size."}}, "decomposition_in_the_gas": {"method": "Single points in Gaussian bases in our DFT code, on PBE0-D3(BJ) structures, for the single steps that a search with the learned potential OrbMol-v2 found likeliest. Saddles have transition-state theory's rates, and bonds that break without one a ceiling, from rejoining at every collision. The rates are for 10 Pa of the vapour in 100 Pa of N2, and are forward ones alone, so less is lost where the products rejoin. Surfaces, chains and routes of several steps aren't counted, and can be far faster. Against 5 measured rates of silanes' and aluminium alkyls' eliminations at high pressure, the rates were off by a mean factor of 18.1 in ωB97M-V, 19.8 in PBE0-D3(BJ) and 86.0 in r²SCAN-D4. As free-energy barriers, in ωB97M-V, 8 differences between them of over 0.2 eV (0.68 on average) were 29% off, and 100% had the right sign. So ωB97M-V missed our pass mark (tenfold, with differences under 50% off and 85% right in sign). No transition metal's rate was checked, nor the slowing at low pressure. These rates aren't in the simulation.", "RhCp(CO)2": {"fastest_at_400_°C": "RhCp(CO)2 → RhCp(CO) + CO", "log10 of a ceiling on the calculated channels' forward rate per second at 200, 300 and 400 °C": {"ωB97M-V": [-5.1, -1.1, 1.8], "PBE0-D3(BJ)": [-8.3, -3.7, -0.5], "r²SCAN-D4": [-9.8, -5.0, -1.6], "ωB97M(2)": [-7.9, -3.4, -0.2], "CCSD(T)": [-7.0, -2.6, 0.5]}}, "O3": {"fastest_at_400_°C": "O3 → O2 + O", "log10 of a ceiling on the calculated channels' forward rate per second at 200, 300 and 400 °C": {"ωB97M-V": [0.5, 1.8, 2.7], "PBE0-D3(BJ)": [0.5, 1.8, 2.7], "r²SCAN-D4": [-1.4, 0.2, 1.4], "ωB97M(2)": [0.3, 1.6, 2.5], "CCSD(T)": [-1.6, 0.1, 1.3]}}}}, "simulated_growth": {"about": "Simulated every 25 °C. Growth is the metal's atoms a nm² in the last cycle, and counts from 0.15. It's unlimited, as in chemical vapour deposition, if it's over 30 or if a dose of the precursor by itself still deposits over a quarter as much after 200 to 1,900 s of it, on the shared steps, which lack any traps or routes that this cycle's add. That deposit may then still be changing, by tenfold or more. What one reactant deposits otherwise is named at about that share, and etching is a net loss of the metal. Such rates assume an endless supply of gas. Self-limited growth needn't be saturated, since the cycle may clear the residues that stop a reactant by itself. A window is where growth is self-limited, the metal's share of the deposit is within 9 at.% of the film's, the precursor doesn't go on depositing with its residues, and no foreign solid is named. One is named only if it's favoured at the end of every dose (in unlimited growth, of the precursor's), among the elements and the incomplete set of compounds, nearly all binary, that were calculated. The face also has to hold over one atom a nm² of each of its foreign elements, even if only in whole ligands, so a solid may be favoured within a window too. Of several, the one that gains most for each of its atoms is named, though another may be more stable. Where the cycles swing, and no solid passes that test in all of them, one that passes it in over half of them is named. All four functionals put every checked deposition from a halide, a carbonyl or RuO4 too far uphill, by about half of its enthalpy's mean size, so a lack of growth, or etching, may be false even where they agree.", "doubt": "In the model all sites are alike, and each fragment and top has the best place that was found, so on this face every site can act as the step's edge, and the terraces have no paths of their own. As the precursor lands, a ligand already lets go of much of its hold on the metal, so its binding includes that, and its first barriers aren't those of the whole molecule. Whether a search finds such a form is partly chance, and can make similar precursors' binding differ by over 2 eV. The precursor's carbon has no sink in the model's main runs, so any that stays shuts the face, and limits the growth by assumption. A lack of deposition by the precursor alone, or a window's upper end, is therefore no sign that it's stable. In the other limit, if its carbon can also become graphite with no barrier, which may be too easy, the precursor alone first goes on depositing at 350 °C in rev-vdW-DF2. Only bare C atoms and chains become graphite, so any other fragments can jam the face, and delay that by over 100 K. RhO2 leaves as fast as its vapour pressure in the model allows at 375 to 650 °C in RPBE. That rate is an upper bound, and the pressure can be several powers of ten off, so any etching, onset or end of growth there is unsure. In rev-vdW-DF2 at 50 to 225 and 325 to 650 °C the cycles leave over 1.5 units of adsorbed oxide on each nm². It's crowded by its footprint, a rough rule on which the growth can depend strongly. Near or below the simulated amounts of O*, DFT's layers rebuild the face or react, so their saturation is unsure, and a real face may go on reacting.", "rev-vdW-DF2": {"outcomes": {"50 to 125 °C": "no growth of Rh, with solid RhO2 favoured", "150 °C": "self-limited growth, with solid RhO2 favoured", "175 to 650 °C": "self-limited growth"}, "°C": [100, 150, 200, 250, 300, 350, 400], "Rh in a cycle": [0, 0.15, 3.8, 4.6, 4.8, 4.2, 4.2], "Rh from the precursor alone, with no sink for its carbon": [0, 0, 0, 0, 0, 0, 0.025], "Rh from the precursor alone, if its residues can form solids, and its carbon graphite, with no barrier": [0, 0, 0.008, 0, 0, 5.7, 5.9], "C left in broken ligands by its first dose": [19, 19, 19, 19, 18, 18, 17], "at_125_°C_where_the_cycles_give_no_growth": {"left_on_each_nm2": {"O*": 6.7, "CCHCHCC*": 3.4, "RhO2*": 3.1, "CHCHO*": 0.46}, "most_limiting_step": "The face is still slowly filling with O, of which the doses remove less than they bring."}}, "r²SCAN+rVV10": {"outcomes": {"50 to 125 °C": "no growth of Rh, with solid RhO2 favoured", "150 °C": "no growth of Rh, with solid Rh2O3 favoured", "175 °C": "self-limited growth, with solid RhO2 favoured", "200 to 650 °C": "self-limited growth"}, "°C": [100, 150, 200, 250, 300, 350, 400], "Rh in a cycle": [0, 0.0057, 1.8, 4.0, 5.1, 5.1, 4.9], "Rh from the precursor alone, with no sink for its carbon": [0, 0, 0, 0, 0, 0, 0], "Rh from the precursor alone, if its residues can form solids, and its carbon graphite, with no barrier": [0, 0, 0.011, 0, 0, 0, 5.7], "C left in broken ligands by its first dose": [15, 19, 19, 19, 18, 18, 17], "at_150_°C_where_the_cycles_give_no_growth": {"left_on_each_nm2": {"O*": 22, "CCHCHCC*": 3.5, "CHCHO*": 0.41, "RhO2*": 0.086}, "most_limiting_step": "The face is still slowly filling with O, of which the doses remove less than they bring."}}, "optB88-vdW": {"outcomes": {"50 to 150 °C": "no growth of Rh, with solid RhO2 favoured", "175 to 650 °C": "self-limited growth"}, "°C": [100, 150, 200, 250, 300, 350, 400], "Rh in a cycle": [0, 0.02, 4.5, 4.8, 5.1, 4.6, 4.5], "Rh from the precursor alone, with no sink for its carbon": [0, 0, 0, 0, 0, 0.0073, 0.031], "Rh from the precursor alone, if its residues can form solids, and its carbon graphite, with no barrier": [0, 0, 0.0061, 0, 0, 5.7, 5.8], "where_the_layer_swings_from_cycle_to_cycle_so_that_the_last_ones'_mean_is_given": "175 °C", "C left in broken ligands by its first dose": [19, 19, 19, 19, 18, 17, 17], "at_150_°C_where_the_cycles_give_no_growth": {"left_on_each_nm2": {"O*": 12, "CCHCHCC*": 3.2, "RhO2*": 2.1, "CHCHO*": 0.89}, "most_limiting_step": "(Cp)* + O* → cyclo[CH(O)CHCHCHCH]*, in the dose and purge of RhCp(CO)2. Its barrier on the bare face is 1.43 eV. Made ten times faster both ways, it raises the growth a few cycles later from 0.02 to 0.074, the most of 3 tried that pile up no residue. Over the last 20 of 200 more cycles the mean growth is 0.047 with that haste, and 0.016 without."}}, "RPBE": {"outcomes": {"50 to 200 °C": "no growth of Rh, with solid RhO2 favoured", "225 to 400 °C": "self-limited growth", "425 to 650 °C": "etching"}, "°C": [100, 150, 200, 250, 300, 350, 400], "Rh in a cycle": [0.012, 0, 0, 7.2, 6.0, 5.5, 2.0], "Rh from the precursor alone, with no sink for its carbon": [0, 0.008, 0, 0, 0, 0.011, 0], "Rh from the precursor alone, if its residues can form solids, and its carbon graphite, with no barrier": [0.011, 0, 0, 0, 7.2, 6.4, 8.7], "still_changing_in_the_last_cycle": "100 and 150 °C", "earlier_cycles_that_did_grow_where_the_last_doesn't,_if_ten_or_more": {"175 °C": 10}, "C left in broken ligands by its first dose": [5.0, 14, 14, 14, 14, 14, 12], "at_200_°C_where_the_cycles_give_no_growth": {"left_on_each_nm2": {"O*": 14, "RhO(Cp)*": 2.2, "RhO2*": 1.6}, "most_limiting_step": "2 O* → O2*, in the dose and purge of O3. Its barrier on the bare face is 2.56 eV. Made ten times faster both ways, it raises the growth a few cycles later from 7.2e-05 to 0.00018, the most of 27 tried that pile up no residue. Over the last 20 of 200 more cycles the mean growth is 0.00017 with that haste, and 7.2e-05 without."}}, "rev-vdW-DF2, if every adsorbate crowds every other": {"50 to 325 °C": "no growth of Rh, with solid RhO2 favoured", "350 to 375 °C": "self-limited growth", "400 to 425 °C": "self-limited growth, with solid C favoured", "450 to 650 °C": "self-limited growth"}}, "one_simulated_cycle": {"about": "Cycle 3 of rev-vdW-DF2's simulation at 300 °C, on each nm². Only the largest amounts are given.", "doses": [{"dose": "RhCp(CO)2", "gases_given_off_less_taken_up": {"CO(g)": 8.3, "CO2(g)": 7.0, "H2O(g)": 6.9, "RhCp(CO)2(g)": -4.8, "H2(g)": 0.47}, "left_after_its_purge": {"CCHCHC*": 3.6, "CHCHC*": 0.97, "C*": 0.47, "CCHCHCC*": 0.1}}, {"dose": "O3", "gases_given_off_less_taken_up": {"O2(g)": 150000, "O3(g)": -99000, "CO2(g)": 18, "H2O(g)": 4.7, "CO(g)": 0.061}, "left_after_its_purge": {"O*": 18, "RhO2*": 0.91}}]}, "simulated_window_up_to_400_°C": {"rev-vdW-DF2": "175 to 400 °C", "r²SCAN+rVV10": "200 to 400 °C", "optB88-vdW": "175 to 400 °C", "RPBE": "225 to 400 °C", "agreement": "All have one, and share 225 to 400 °C.", "rev-vdW-DF2, if every adsorbate crowds every other": "350 to 375 °C", "what the precursor's own deposition leaves of each window if its carbon can also become graphite with no barrier": {"rev-vdW-DF2": "175 to 325 °C", "r²SCAN+rVV10": "200 to 375 °C", "optB88-vdW": "175 to 325 °C", "RPBE": "225 to 275 °C"}, "caveat": "Within rev-vdW-DF2's window, a long dose of the precursor by itself favours solid C. It might go on decomposing on that solid, which the model can't show, so a real window may end far lower.", "solids_within_a_cycle": "At 300 °C rev-vdW-DF2 favours solid C after RhCp(CO)2, by 1.30 eV an atom; and RhO2 after O3, by 0.99 eV an atom. The model keeps such atoms on top, for another dose to remove, so a real film may be less pure, or that solid.", "self-limited growth, without the window's other conditions": {"rev-vdW-DF2": "150 to 400 °C", "r²SCAN+rVV10": "175 to 400 °C", "optB88-vdW": "175 to 400 °C", "RPBE": "225 to 400 °C"}}}